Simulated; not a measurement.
{"formula": "Sr2Cu4AgAs3", "space_group": "P-4m2", "property": "Bader charges", "method": {"name": "r²SCAN, with Bader's analysis of the density", "program": "our DFT code", "known_error": "In our tests on over 100 crystals, our DFT code's and VASP's mean charges of an element differed by 0.01 e in the median, and by about 0.3 e at most, in perchlorates, where our DFT code's match a calculation with all the electrons."}, "notes": ["Sites are numbered by element in the order of the structure's list, and are given only where an element's atoms differ by 0.05 e or more.", "A Bader charge is not an oxidation state: in a salt it's usually smaller, and in an alloy it also counts how the atoms share the space.", "Our own script averages the atoms' charges, and gives any maximum of the density on a bond between two like atoms of a non-metal or metalloid to those atoms.", "Electrons between the atoms, as in an electride, count as an atom's unless the density has a maximum there."], "structure": {"cell": {"a": 4.293, "c": 10.169}, "sites": [["Sr", "2g", 0, 0.5, 0.2412], ["Cu", "1a", 0, 0, 0], ["Cu", "1b", 0.5, 0.5, 0], ["Cu", "2g", 0, 0.5, 0.6327], ["Ag", "1c", 0.5, 0.5, 0.5], ["As", "1d", 0, 0, 0.5], ["As", "2g", 0, 0.5, 0.8687]], "relaxed_in": "r²SCAN", "starting_structure": "a calculated one from the Alexandria database"}, "values": {"mean_charges_e": {"Sr": 1.41, "Cu": 0.04, "Ag": -0.22, "As": -0.92}, "charges_of_unlike_sites_e": {"Cu1": 0.1, "Cu2": 0.11, "Cu3": -0.03, "As1": -0.76, "As2": -0.99}, "mean_basin_volumes_Å3": {"Sr": 18.0, "Cu": 14.8, "Ag": 20.1, "As": 24.0}}, "ground_state": {"method": "r²SCAN", "program": "our DFT code", "energy_above_hull_meV_per_atom": 56, "magnetic_order": "none"}, "run_times": {"this_property": ["Our DFT code, r²SCAN single point with Bader charges (10 atoms, 486 k-points): 52 s on 4 vCPUs (AMD EPYC)."]}}